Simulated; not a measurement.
{"formula": "Ra2MgPtO6", "space_group": "Fm-3m", "property": "magnetic ordering temperature, exchange couplings and magnons", "method": {"name": "r²SCAN linear response, with a classical Monte Carlo", "program": "The DFT code and UppASD 6.0.2"}, "notes": ["These values belong to the calculated collinear order, which may well not be the real one, and another order would have others.", "The spins are turned slightly, with all the electrons free to relax, and the energy is mapped on E = −Σ J e·e over pairs of unit vectors, so a positive J favours parallel spins.", "The Curie–Weiss temperature is much rougher than an ordering temperature, and can have the wrong sign where couplings compete.", "A coupling's neighbours are the number of such pairs that an atom of its first site has, on average.", "The values leave out spin–orbit coupling.", "The remaining notes are on the crystal's structure and ground state.", "Nearly all the compounds of Ra from which the hull is built are copies of like elements' compounds, so a missing competing phase is likelier than usual.", "Without a U, r²SCAN can turn an insulating oxide or halide with moments into a metal.", "The magnetic orders were compared without spin–orbit coupling, which is strong on Pt, and can change which is lowest.", "r²SCAN can give a metal moments that are too large, or that the real one lacks, and can choose the wrong order."], "caution": "Some of these results are doubtful; see the notes after them.", "values": {"curie_temperature_K": 261, "mean_field_temperature_K": 339, "curie_weiss_temperature_K": 339, "model_keeps_the_order": true, "magnon_bandwidth_meV": 122, "spin_wave_stiffness_meV_Å2": 402, "exchange_stiffness_pJ_per_m": 2.3, "mean_spins_with_what_they_induce_μB": {"Pt": 2.0}, "chief_couplings": [{"pair": "Pt–Pt", "distance_Å": 5.81, "neighbours": 12, "J_meV": 7.87}, {"pair": "Pt–Pt", "distance_Å": 8.21, "neighbours": 6, "J_meV": -0.41}, {"pair": "Pt–Pt", "distance_Å": 10.06, "neighbours": 24, "J_meV": -0.06}]}, "structure": {"cell": {"a": 8.212}, "sites": [["Ra", "8c", 0.25, 0.25, 0.25], ["Mg", "4a", 0, 0, 0], ["Pt", "4b", 0.5, 0.5, 0.5], ["O", "24e", 0.2596, 0, 0]], "relaxed_in": "r²SCAN", "starting_structure": "a guess, made by putting other elements into another crystal's structure, with its cell estimated from like compounds, by learned potentials and a fit to DFT's volumes"}, "ground_state": {"method": "r²SCAN", "program": "dft", "energy_above_hull_meV_per_atom": 11, "magnetic_order": "ferromagnetic"}, "notes_on_the_results": {"notes": ["An oxide or a halide without a gap is often a false metal, whose couplings can be far from the real crystal's.", "In this calculation it is a metal. The moment on O (0.21 μB) counts as induced, and not as a spin. Induced moments are by Hirshfeld's partitioning.", "All of one atom's couplings add up to: Pt +87.7 meV. The model fades them out between 12 and 24 Å, and each sum is of the faded ones, though the chief couplings are given whole.", "In the model this order is stable against every small turn, so no spiral, canting or other order lies lower.", "The magnons are from linear spin-wave theory without anisotropy. The higher magnons would be broadened by the electrons' spin flips.", "The response is on a k-mesh of 729 points, with a smearing of 0.1 eV.", "A metal's distant couplings converge slowly. In our test on 142 metals of up to 16 atoms, by the force theorem, a k-mesh 1.5 times as fine, with the couplings faded out by 36 Å, changed the mean-field temperature by a median 1%. It changed those stiffnesses and magnon speeds that we would give as values by a median 3%, and one in ten by over 14%, and it reversed the order's stability against small turns in 9 of the metals.", "The remaining notes are on the crystal's structure and ground state.", "By the formula's charges, its Pt has four 5d electrons, and in an octahedron spin–orbit coupling usually leaves such an ion with no moment (J = 0). So the real crystal may well have no moments on Pt, and no order of them. In our tests K₂OsBr₆ and Ba₂YIrO₆ kept their moments even with the coupling, though both are really non-magnetic (Warzanowski et al., doi:10.1103/PhysRevB.108.125120, 2023; and Hammerath et al., arXiv:1707.06027, 2017)."]}, "run_times": {"this_property": ["r²SCAN single point with exchange couplings (10 atoms, 9×9×9 k-mesh, spin-polarised): 5.6 min on 4 vCPUs (Intel Xeon).", "UppASD, classical Heisenberg Monte Carlo temperature scan with the model's ground state and spin waves (1 spin and 214 couplings per cell, supercells of some thousands of spins): 2.4 min on 2 vCPUs (Intel Xeon).", "Together these used 27 vCPU-minutes."]}}